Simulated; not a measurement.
{"formula": "CoVO3", "space_group": "P-1", "property": "magnetic ground state among collinear orders", "method": {"name": "r²SCAN+U (U = 2.3 eV on Co and 1 eV on V)", "program": "dft", "known_error": "On oxides and halides with a U in our tests, it told rightly whether a magnet has a net moment or is an antiferromagnet in 158 of 184, missed measured ordered moments by 0.3 μB on average, and gave an order to 10 of 11 that really have none. Its competing phases and elements may have used one too. Put on one zero, their energies agreed within 0.13 meV per atom in nine of ten, but about one magnetic run in fifty ended in another state."}, "notes": ["The moments are spins alone, and a site's is that within a sphere whose radius is about 0.4 of its atom's shortest bond.", "A label such as O3 counts that element's sites, in the structure's order.", "In our tests on oxides, the gap in r²SCAN with a U missed measured ones by 0.5 eV on average, and was about as often too wide as too narrow."], "caution": "Some of these results are doubtful; see the notes after them.", "structure": {"cell": {"a": 4.921, "b": 5.04, "c": 5.415, "alpha": 62.44, "beta": 89.76, "gamma": 61.56}, "sites": [["Co", "2i", 0.15, 0.2125, 0.4296], ["V", "2i", 0.3553, 0.7841, 0.0524], ["O", "2i", 0.0739, 0.711, 0.2341], ["O", "2i", 0.2696, 0.6686, 0.7652], ["O", "2i", 0.4647, 0.9857, 0.2386]], "relaxed_in": "r²SCAN+U (U = 2.3 eV on Co and 1 eV on V)", "starting_structure": "a calculated one from the Materials Project"}, "values": {"magnetic_order": "antiferromagnetic", "kind_of_order_is_decided_in_this_method": true, "net_moment_μB_per_formula_unit": 0.0, "site_moments_μB": {"Co": [2.53, -2.53], "V": [0.77, -0.77], "O3": [0.06, -0.06]}, "list_of_orders": [{"order": "the ground state's order (spins opposed in all of the Co–V pairs at 2.88 Å, all of the V–V pairs at 2.90 Å, none of the Co–Co pairs at 2.93 Å, all of the Co–V pairs at 3.75 Å, half at 3.77 Å and none at 3.81 Å)", "energy_meV_per_magnetic_atom": -19.7}, {"order": "spins opposed in none of the Co–V pairs at 2.88 Å, all of the V–V pairs at 2.90 Å, all of the Co–Co pairs at 2.93 Å, all of the Co–V pairs at 3.75 Å, none at 3.77 Å and all at 3.81 Å", "energy_meV_per_magnetic_atom": -14.3}, {"order": "spins opposed in all of the Co–V pairs at 2.88 Å, all of the V–V pairs at 2.90 Å, all of the Co–Co pairs at 2.93 Å, all of the Co–V pairs at 3.75 Å, all at 3.77 Å and none at 3.81 Å", "energy_meV_per_magnetic_atom": -8.9}, {"order": "Co opposed to V (spins opposed in all of the Co–V pairs at 2.88 Å, none of the V–V pairs at 2.90 Å, none of the Co–Co pairs at 2.93 Å, all of the Co–V pairs at 3.75 Å, all at 3.77 Å and all at 3.81 Å)", "energy_meV_per_magnetic_atom": -8.1}, {"order": "parallel spins", "energy_meV_per_magnetic_atom": 0}]}, "ground_state": {"method": "r²SCAN+U", "program": "dft", "energy_above_hull_meV_per_atom": 15}, "notes_on_the_results": {"notes": ["By their coarse meshes of k-points, the list's energies can be several meV off.", "Spins are opposed in all of the V–V pairs at 2.86 Å and in all of the Co–V pairs at 2.88 Å.", "This is the lowest state found from 29 collinear starts. The list's distances and energies, per Co or V atom, are from rougher runs with fewer k-points, on the structure relaxed from parallel spins. With the two compared states relaxed and with the full k-points, this state lies 24 meV per Co or V atom below parallel spins. The list leaves out further states, from −7.5 up.", "The electrons with a U may settle in several states, and this is the lowest that a search found in this cell."]}}